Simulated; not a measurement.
{"formula": "Ba2AgCuTe2F2", "space_group": "P-4m2", "property": "lattice thermal conductivity", "of": {"temperature_K": 300}, "method": {"name": "harmonic phonons by finite displacements in r²SCAN", "program": "Our DFT code for the forces and phonopy 4.13 for the interpolation, with our own scripts for the force constants and sums", "known_error": "In our tests of r²SCAN, 11 of 136 crystals with a measured structure had an imaginary mode, and in 7 crystals whose lowest mode was at 20i to 73i cm⁻¹, VASP's lay within 9 cm⁻¹ of it."}, "notes": ["The values leave out spin–orbit coupling.", "The remaining notes are on the crystal's structure and ground state.", "r²SCAN puts Cu's and Ag's filled d levels too high, so such a compound's gap is typically 0.6 to 1.1 eV too narrow, and can close.", "With spin–orbit coupling a gap in r²SCAN is usually too narrow, so it needn't be nearer the real one than the gap without."], "structure": {"cell": {"a": 4.499, "c": 9.533}, "sites": [["Ag", "1a", 0, 0, 0], ["Ba", "2g", 0, 0.5, 0.3493], ["Cu", "1b", 0.5, 0.5, 0], ["Te", "2g", 0, 0.5, 0.826], ["F", "1c", 0.5, 0.5, 0.5], ["F", "1d", 0, 0, 0.5]], "relaxed_in": "r²SCAN", "starting_structure": "a calculated one from the Open Quantum Materials Database"}, "values": {"conductivity_W_per_m_K": null}, "ground_state": {"method": "r²SCAN", "program": "our DFT code", "energy_above_hull_meV_per_atom": 22, "magnetic_order": "none"}, "notes_on_the_results": {"notes": ["No conductivity was calculated, since the Boltzmann equation needs every phonon to be real.", "There are imaginary modes at 1 of the 8 wavevectors that were calculated. The lowest calculated mode is 20i cm⁻¹ at Z. It has 33% of its kinetic energy on Te, 31% on Ag, 20% on Ba and 14% on Cu, and moves the atoms mostly perpendicular to c. Ag moves furthest. So the crystal would probably distort at 0 K, unless zero-point motion prevents it. Heat can make such a structure stable, which harmonic phonons can't show."]}, "run_times": {"this_property": ["Our DFT code, r²SCAN single point, 13 runs (8 atoms, 128 k-points): 13 to 30 s each on 4 vCPUs (AMD EPYC), summing to 5.2 min.", "Our DFT code, r²SCAN single point, 40 runs: from 15 s (16 atoms, 64 k-points) to 45 s (32 atoms, 32 k-points) on 16 vCPUs (AMD EPYC), summing to 15 min.", "Our DFT code, r²SCAN DFPT permittivity and Born charges with their ground state (8 atoms, 72 k-points, further k-points of its own for the field's response): 55 s on 4 vCPUs (AMD EPYC).", "phonopy, phonon spectrum and thermal properties from given force constants (8 atoms): 2 s on 4 vCPUs (AMD EPYC).", "phonopy, phonon density of states from given force constants (8 atoms): 2 s on 4 vCPUs (AMD EPYC).", "Together these used 4.4 vCPU-hours."]}}